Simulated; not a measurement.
{"formula": "C5H6O4S3", "space_group": "C2/c", "property": "electric field gradients and quadrupole couplings", "method": {"name": "r²SCAN+rVV10", "program": "dft", "known_error": "In our tests on 74 crystals, 83 quadrupole couplings of various elements lay typically 10% from the measured ones, and within 25% four times in five, though small ones can be far off."}, "notes": ["The gradients are for atoms at rest. Vzz is the tensor's principal value of largest size. A coupling is the size of eQVzz/h, for the isotope's tabulated quadrupole moment Q (Stone, IAEA, INDC(NDS)-0833, 2021). A site's number counts its element's sites in the structure's order.", "Our tests had no ²H. Where water or a CH₃, NH₃ or NH₄ group turns, a measured coupling is an average, and can be far smaller.", "The remaining notes are on the crystal's structure and ground state.", "In a crystal of molecules, the gap in r²SCAN+rVV10 was typically 35 to 45% narrower than by G₀W₀ in our tests."], "caution": "Some of these results are doubtful; see the notes after them.", "values": {"sites": {"C1": {"Vzz_1e21_V_per_m2": 2.25, "asymmetry": 0.47}, "C2": {"Vzz_1e21_V_per_m2": 2.42, "asymmetry": 0.52}, "C3": {"Vzz_1e21_V_per_m2": 3.94, "asymmetry": 0.72}, "H1": {"Vzz_1e21_V_per_m2": 2.67, "asymmetry": 0.08, "isotope": "2H", "quadrupole_coupling_size_MHz": 0.184, "highest_NQR_line_MHz": 0.142}, "H2": {"Vzz_1e21_V_per_m2": 2.67, "asymmetry": 0.04, "isotope": "2H", "quadrupole_coupling_size_MHz": 0.184, "highest_NQR_line_MHz": 0.14}, "H3": {"Vzz_1e21_V_per_m2": 2.23, "asymmetry": 0.16, "isotope": "2H", "quadrupole_coupling_size_MHz": 0.154, "highest_NQR_line_MHz": 0.122}, "O1": {"Vzz_1e21_V_per_m2": -13.3, "asymmetry": 0.33, "Vzz_axis": "at 86° to its shortest bond (to C)", "isotope": "17O", "quadrupole_coupling_size_MHz": 8.25, "highest_NQR_line_MHz": 2.42}, "O2": {"Vzz_1e21_V_per_m2": 12.3, "asymmetry": 0.19, "Vzz_axis": "at 45° to the line to its nearest atom, an H", "isotope": "17O", "quadrupole_coupling_size_MHz": 7.64, "highest_NQR_line_MHz": 2.27}, "S1": {"Vzz_1e21_V_per_m2": -20.0, "asymmetry": 0.61, "isotope": "33S", "quadrupole_coupling_size_MHz": 33.5, "highest_NQR_line_MHz": 17.8}, "S2": {"Vzz_1e21_V_per_m2": -20.9, "asymmetry": 0.93, "isotope": "33S", "quadrupole_coupling_size_MHz": 35.1, "highest_NQR_line_MHz": 19.9}}}, "structure": {"cell": {"a": 18.458, "b": 5.921, "c": 7.39, "beta": 92.58}, "sites": [["C", "4e", 0, 0.1848, 0.25], ["C", "8f", 0.1355, 0.2205, 0.119], ["C", "8f", 0.1697, 0.3496, 0.2772], ["H", "8f", 0.1105, 0.3352, 0.0188], ["H", "8f", 0.1778, 0.1236, 0.0546], ["H", "8f", 0.1919, 0.406, 0.6109], ["O", "8f", 0.1715, 0.2764, 0.4323], ["O", "8f", 0.2014, 0.4589, 0.7404], ["S", "4e", 0, 0.4619, 0.25], ["S", "8f", 0.0708, 0.0136, 0.1831]], "relaxed_in": "r²SCAN+rVV10", "starting_structure": "a measured one from the Crystallography Open Database"}, "ground_state": {"method": "r²SCAN+rVV10", "program": "dft", "energy_above_hull_meV_per_atom": 157, "magnetic_order": "none"}, "notes_on_the_results": {"notes": ["By Löwdin's projections, O1's p orbital along the axis of Vzz holds 1.81 electrons, and the two across it 1.49 each on average; O2's p orbital along the axis of Vzz holds 1.36 electrons, and the two across it 1.73 each on average. These counts move charge from anions to cations, so they compare only between sites with like neighbours, and to about 0.03 electron. In our tests such counts followed large changes of a gradient, but not always those of about 10%.", "Where the asymmetry is near 1, Vzz's sign and axis say little.", "The remaining notes are on the crystal's structure and ground state.", "Its volume ends 5% smaller than in the measured structure from which it began. The calculation leaves out thermal and zero-point expansion."]}, "run_times": {"this_property": ["r²SCAN+rVV10 single point with electric field gradients (36 atoms, 120 k-points): 11 s on 16 vCPUs (AMD EPYC).", "r²SCAN+rVV10 single point (36 atoms, 120 k-points): 22 s on 16 vCPUs (Intel Xeon).", "Together these used 8.8 vCPU-minutes."]}}